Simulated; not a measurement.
{"formula": "Cr5Te6Se2", "space_group": "C2/m", "property": "magnetic ground state among collinear orders", "method": {"name": "r²SCAN", "program": "dft", "known_error": "On metals of V to Ni other than oxides and halides in our tests, it told rightly whether a magnet has a net moment or is an antiferromagnet in 82 of 96, made strong magnets' net moments 14% too large on average, and gave moments to 13 of 22 that have no magnetic order. Its competing phases and elements may have used any of our builds. Put on one zero, their energies agreed within 0.13 meV per atom in nine of ten, but about one magnetic run in fifty ended in another state."}, "notes": ["The moments are spins alone, and a site's is that within a sphere whose radius is about 0.4 of its atom's shortest bond.", "A label such as Cr1 counts that element's sites, in the structure's order.", "The values with spin–orbit coupling rest on a further run, with no atom moved and the spins started along c. All the others leave it out.", "The polarisation is averaged over about 0.1 eV.", "Moments that are too large can reverse the polarisation's sign, as they do in iron.", "In our tests r²SCAN made most magnetic metals' net moments too large, a few by over half. A weak moment can be several times too large, and even a large one may not be real.", "Without a U, r²SCAN can turn an insulating sulfide or selenide with moments into a metal, as r²SCAN did GaV₄S₈ in our tests, though most such metals had no gap in HSE06 either.", "r²SCAN's large moments on Cr made several metals' volumes over 5% too large in our tests."], "caution": "Some of these results are doubtful; see the notes after them.", "structure": {"cell": {"a": 12.368, "b": 7.804, "c": 8.989, "beta": 131.72}, "sites": [["Cr", "2a", 0, 0, 0], ["Cr", "4h", 0, 0.2785, 0.5], ["Cr", "4i", 0.2717, 0, 0.0211], ["Te", "4i", 0.0225, 0, 0.3238], ["Te", "8j", 0.2097, 0.2484, 0.1729], ["Se", "4i", 0.4696, 0, 0.6678]], "relaxed_in": "r²SCAN", "starting_structure": "a calculated one from the Open Quantum Materials Database"}, "values": {"magnetic_order": "ferromagnetic", "kind_of_order_is_decided_in_this_method": true, "net_moment_μB_per_formula_unit": 14.39, "magnetisation_T": 0.52, "site_moments_μB": {"Cr1": 3.2, "Cr2": 2.96, "Cr3": 3.01, "Te1": -0.2, "Te2": -0.21, "Se": -0.18}, "spin_polarisation_at_fermi_level_percent": 57, "with_spin_orbit": {"sizes_of_spin_moments_μB": {"Cr": {"from": 2.96, "to": 3.21}, "Te": 0.2, "Se": 0.18}, "net_spin_moment_μB_per_formula_unit": 14.53}, "without_it_on_the_same_k_points": {"sizes_of_spin_moments_μB": {"Cr": {"from": 2.96, "to": 3.21}, "Te": 0.2, "Se": 0.18}, "net_spin_moment_μB_per_formula_unit": 14.46}, "list_of_orders": [{"order": "parallel spins", "energy_meV_per_magnetic_atom": 0}, {"order": "spins opposed in half of the Cr1–Cr3 pairs at 3.24 Å, none of the Cr2–Cr2 pairs at 3.46 Å and none of the Cr3–Cr3 pairs at 3.92 Å", "energy_meV_per_magnetic_atom": 27}, {"order": "spins opposed in none of the Cr1–Cr3 pairs at 3.24 Å, none of the Cr2–Cr2 pairs at 3.46 Å and half of the Cr3–Cr3 pairs at 3.92 Å", "energy_meV_per_magnetic_atom": 40}, {"order": "spins opposed in all of the Cr1–Cr3 pairs at 3.24 Å, none of the Cr2–Cr2 pairs at 3.46 Å and none of the Cr3–Cr3 pairs at 3.92 Å", "energy_meV_per_magnetic_atom": 41}]}, "ground_state": {"method": "r²SCAN", "program": "dft", "energy_above_hull_meV_per_atom": 10}, "notes_on_the_results": {"notes": ["By their coarse meshes of k-points, the list's energies can be several meV off.", "This is the lowest state found from 22 collinear starts. The list's distances and energies, per Cr, are from rougher runs with fewer k-points, on the structure relaxed from parallel spins. With the two compared states relaxed and with the full k-points, the best other state lies 26 meV per Cr higher. The list leaves out further states, from +42 up."]}}